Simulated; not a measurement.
{"material": "amorphous P₀.₇La₀.₃O₂.₂ on 4H-SiC", "family": "amorphous insulators on GaN and silicon carbide", "design": {"channel": "4H-SiC", "host": "P", "guest": "La", "share": 0.3, "nitrogen": 0}, "what": "one cell of amorphous P₀.₇La₀.₃O₂.₂", "formula": "La10O75P24", "method": "Quenched from the melt with the learned potential PET-MAD, which also gave the vibrations, and relaxed with its cell in r²SCAN (our DFT code). The gap with vibrations is from one snapshot, so its difference from the gap at rest is noisy. A gap is at Γ. It passes over one filled level for every 20 anions, and up to as many empty ones that are spread over fewer than ten atoms. The optical permittivity is from r²SCAN in VASP.", "check_against_measurements": {"summary": "Barriers for holes were compared with 18 photoemission values from three groups, mostly of simple oxides on GaN. A change of insulator within one group's values was 0.63 eV off, against 1.03 eV for predicting no change, but among the metal oxides alone it was hardly better than predicting no change. Barriers for electrons failed the same check (1.6 eV off, no better than no change), and oxynitrides, the interface's own dipole and the other properties are unchecked.", "properties": {"barrier for holes": {"bar": "missed, with an error in a change of 0.63 eV, where 0.5 was allowed and predicting no change gives 1.03", "least_change_taken_as_resolved": "0.65 eV"}}, "failed": {"barrier for electrons": "an error in a change of 1.63 eV, against a bar of 0.50 and 1.60 for predicting no change"}}, "known_limit": "Against 12 measured cases on GaN and SiC, ten of this method's conduction edges were within about 0.8 eV, as often high as low. MgO's was about 3 eV too low, and that of an oxide of Al and Ti 1.5 eV too high. So a change in the barrier for electrons between insulators was no better than predicting none.", "caveats": ["By our own rule, a cell is partly crystallised if its cations' strongest Bragg peak is over half a perfect crystal's. Glassy ones have 0.15 to 0.4 of it, and some lie between.", "The hybrid's gaps of these glasses can miss those of real films by about 2 eV either way. Silica's is 9.9 eV against a measured 8.9 (Afanas'ev and Stesmans, 2000), and MgO's barriers on GaN are 2.3 eV for holes and 0.1 for electrons, against a measured 1.2 and 2.8 (Supardan and colleagues, 2019)."], "quench_ps": 14.4, "partly_crystallised": false, "density_g_cm3": 3.306, "optical_permittivity_zz": 2.53, "gap_ev": {"r2scan": 4.784, "hse06": 6.486, "dielectric_dependent_pbe0": 8.795, "dielectric_dependent_pbe0_with_vibrations": 7.841}, "cations": {"La": {"anions_around": 7.1, "median_bond_angstrom": 2.495}, "P": {"anions_around": 4.0, "median_bond_angstrom": 1.52}}, "largest_force_left_ev_angstrom": 0.209, "structure_from_learned_potential": {"lattice_angstrom": [[11.892, 0.0, 0.0], [0.0, 11.892, 0.0], [0.0, 0.0, 11.892]], "sites_fractional": [["La", 0.367, 0.0915, 0.3699], ["O", 0.1907, 0.1215, 0.9579], ["O", 0.2167, 0.6984, 0.525], ["O", 0.8363, 0.82, 0.6307], ["P", 0.7496, 0.92, 0.1534], ["O", 0.5596, 0.4439, 0.6288], ["O", 0.0708, 0.0508, 0.1157], ["P", 0.4122, 0.0516, 0.0863], ["O", 0.7818, 0.7093, 0.4568], ["O", 0.6918, 0.8319, 0.0833], ["O", 0.8392, 0.4867, 0.3533], ["O", 0.2484, 0.5286, 0.3958], ["O", 0.5621, 0.0176, 0.3948], ["P", 0.89, 0.523, 0.2299], ["O", 0.8574, 0.1386, 0.8902], ["P", 0.2462, 0.6545, 0.4092], ["O", 0.5622, 0.7451, 0.6177], ["P", 0.4307, 0.7918, 0.3256], ["O", 0.0304, 0.4572, 0.4415], ["O", 0.0559, 0.4516, 0.8661], ["O", 0.3981, 0.0834, 0.5648], ["O", 0.4792, 0.2691, 0.4006], ["O", 0.7095, 0.5996, 0.7335], ["O", 0.1803, 0.7849, 0.8815], ["P", 0.7147, 0.1556, 0.6495], ["O", 0.6757, 0.4303, 0.8607], ["P", 0.6293, 0.9143, 0.3865], ["O", 0.781, 0.4933, 0.1577], ["O", 0.6024, 0.1277, 0.5909], ["O", 0.4739, 0.1283, 0.7616], ["O", 0.3693, 0.6279, 0.0153], ["O", 0.916, 0.645, 0.23], ["P", 0.0811, 0.7736, 0.96], ["P", 0.5148, 0.8211, 0.7077], ["O", 0.7731, 0.2867, 0.2196], ["La", 0.8603, 0.3431, 0.837], ["La", 0.7984, 0.7737, 0.8227], ["O", 0.3805, 0.6887, 0.3908], ["O", 0.186, 0.4571, 0.7014], ["O", 0.3919, 0.8045, 0.7349], ["O", 0.3592, 0.8934, 0.3462], ["La", 0.0345, 0.8366, 0.2634], ["O", 0.2059, 0.3071, 0.8625], ["O", 0.4617, 0.7621, 0.2083], ["P", 0.1802, 0.1096, 0.0912], ["La", 0.5143, 0.2847, 0.9181], ["O", 0.4534, 0.9452, 0.0317], ["O", 0.3976, 0.4159, 0.0085], ["O", 0.0091, 0.1414, 0.495], ["La", 0.513, 0.7645, 0.011], ["La", 0.8956, 0.1583, 0.1161], ["O", 0.7646, 0.9495, 0.9019], ["P", 0.9191, 0.2199, 0.5464], ["O", 0.4149, 0.3731, 0.7649], ["O", 0.6167, 0.3703, 0.0948], ["P", 0.7381, 0.3656, 0.126], ["O", 0.8149, 0.331, 0.0256], ["O", 0.6613, 0.6344, 0.9334], ["O", 0.1841, 0.2172, 0.3944], ["O", 0.0231, 0.2487, 0.9618], ["P", 0.1068, 0.1949, 0.8788], ["P", 0.0821, 0.1407, 0.3742], ["O", 0.5861, 0.8196, 0.8146], ["O", 0.2538, 0.5148, 0.8883], ["O", 0.6988, 0.8953, 0.2796], ["O", 0.5287, 0.9469, 0.6561], ["O", 0.224, 0.4947, 0.1018], ["P", 0.1834, 0.4259, 0.8208], ["P", 0.0051, 0.5781, 0.8621], ["O", 0.0392, 0.6359, 0.7558], ["O", 0.7294, 0.0431, 0.1291], ["O", 0.8435, 0.487, 0.5594], ["O", 0.1015, 0.8049, 0.0806], ["O", 0.6511, 0.1351, 0.9114], ["P", 0.4734, 0.3807, 0.3449], ["O", 0.0004, 0.1907, 0.2911], ["La", 0.1686, 0.3974, 0.2672], ["La", 0.6535, 0.5851, 0.5327], ["O", 0.3836, 0.3965, 0.2607], ["P", 0.9081, 0.4449, 0.4601], ["O", 0.5156, 0.5531, 0.8081], ["P", 0.3174, 0.5122, 0.0178], ["O", 0.7195, 0.2669, 0.7044], ["O", 0.8818, 0.5563, 0.8761], ["O", 0.1788, 0.7133, 0.3184], ["O", 0.2786, 0.0239, 0.1161], ["P", 0.8249, 0.8196, 0.5037], ["O", 0.9218, 0.8657, 0.437], ["O", 0.7406, 0.0574, 0.731], ["P", 0.4623, 0.4737, 0.7053], ["O", 0.4604, 0.0777, 0.2009], ["O", 0.8827, 0.3082, 0.4574], ["O", 0.8755, 0.9049, 0.1695], ["O", 0.5525, 0.4717, 0.3764], ["O", 0.1203, 0.0208, 0.3579], ["O", 0.4119, 0.1521, 0.0102], ["O", 0.3832, 0.5557, 0.6505], ["La", 0.2406, 0.6752, 0.7156], ["O", 0.7153, 0.9066, 0.4848], ["O", 0.9701, 0.815, 0.9109], ["P", 0.7509, 0.0702, 0.8712], ["O", 0.2008, 0.2186, 0.1516], ["O", 0.0579, 0.6344, 0.968], ["O", 0.8076, 0.1432, 0.5535], ["P", 0.6467, 0.5525, 0.8361], ["O", 0.951, 0.2644, 0.6577], ["O", 0.9833, 0.4425, 0.2007], ["P", 0.488, 0.0732, 0.6519], ["O", 0.5502, 0.8059, 0.3939]]}, "structure_after_r2scan": {"lattice_angstrom": [[11.692, -0.124, 0.151], [-0.124, 12.283, -0.688], [0.151, -0.688, 11.696]], "sites_fractional": [["La", 0.3942, 0.1204, 0.3824], ["O", 0.1142, 0.1203, 0.9078], ["O", 0.2541, 0.7154, 0.5413], ["O", 0.8187, 0.8231, 0.6457], ["P", 0.7402, 0.9166, 0.1575], ["O", 0.5799, 0.4299, 0.6154], ["O", 0.0697, 0.0284, 0.0884], ["P", 0.4039, 0.0629, 0.0635], ["O", 0.7685, 0.7165, 0.4553], ["O", 0.6919, 0.8337, 0.0662], ["O", 0.8466, 0.486, 0.3676], ["O", 0.2347, 0.5613, 0.3799], ["O", 0.5816, 0.024, 0.3835], ["P", 0.8922, 0.5182, 0.2427], ["O", 0.8606, 0.1686, 0.9031], ["P", 0.2435, 0.6832, 0.4133], ["O", 0.5434, 0.7342, 0.6232], ["P", 0.4199, 0.8245, 0.3235], ["O", 0.0395, 0.4375, 0.4445], ["O", 0.0634, 0.4428, 0.8521], ["O", 0.3975, 0.0761, 0.5749], ["O", 0.5265, 0.2678, 0.3598], ["O", 0.7076, 0.6103, 0.7352], ["O", 0.2082, 0.7725, 0.8973], ["P", 0.7175, 0.1451, 0.6617], ["O", 0.6745, 0.4507, 0.8549], ["P", 0.6319, 0.916, 0.3899], ["O", 0.7772, 0.4791, 0.1738], ["O", 0.604, 0.0997, 0.6117], ["O", 0.461, 0.1124, 0.7821], ["O", 0.3633, 0.6214, 0.0219], ["O", 0.9063, 0.6383, 0.2434], ["P", 0.1014, 0.761, 0.9705], ["P", 0.5243, 0.8225, 0.7212], ["O", 0.7801, 0.2803, 0.2123], ["La", 0.8497, 0.3593, 0.8549], ["La", 0.8041, 0.7787, 0.8437], ["O", 0.3656, 0.7142, 0.3549], ["O", 0.1973, 0.3739, 0.6868], ["O", 0.4157, 0.7995, 0.792], ["O", 0.3525, 0.922, 0.3678], ["La", 0.0119, 0.8308, 0.2761], ["O", 0.2036, 0.3003, 0.8819], ["O", 0.4568, 0.8114, 0.1996], ["P", 0.1618, 0.078, 0.0241], ["La", 0.5326, 0.2765, 0.9023], ["O", 0.4754, 0.9691, 0.0163], ["O", 0.4251, 0.4236, 0.9938], ["O", 0.0052, 0.1681, 0.4859], ["La", 0.4904, 0.7789, 0.0003], ["La", 0.8753, 0.1239, 0.1203], ["O", 0.8167, 0.9737, 0.9096], ["P", 0.9089, 0.2353, 0.5484], ["O", 0.4387, 0.3498, 0.7486], ["O", 0.588, 0.3687, 0.1873], ["P", 0.717, 0.3598, 0.151], ["O", 0.7192, 0.3322, 0.0216], ["O", 0.6402, 0.6497, 0.9343], ["O", 0.1886, 0.2048, 0.3702], ["O", 0.0112, 0.2992, 0.9956], ["P", 0.1199, 0.246, 0.9631], ["P", 0.0741, 0.1427, 0.3568], ["O", 0.6183, 0.8464, 0.8076], ["O", 0.2695, 0.4928, 0.8707], ["O", 0.7067, 0.8738, 0.2814], ["O", 0.5021, 0.9312, 0.6596], ["O", 0.2317, 0.4666, 0.0862], ["P", 0.1899, 0.4039, 0.8092], ["P", 0.0263, 0.5706, 0.8512], ["O", 0.0806, 0.6096, 0.7466], ["O", 0.7027, 0.0339, 0.1594], ["O", 0.8627, 0.5073, 0.5752], ["O", 0.1124, 0.796, 0.0967], ["O", 0.6545, 0.1112, 0.9101], ["P", 0.5089, 0.3747, 0.3102], ["O", 0.9999, 0.1938, 0.2736], ["La", 0.1822, 0.4032, 0.277], ["La", 0.659, 0.5797, 0.5285], ["O", 0.3863, 0.3802, 0.2725], ["P", 0.9154, 0.4462, 0.4713], ["O", 0.508, 0.5484, 0.793], ["P", 0.329, 0.5026, 0.0112], ["O", 0.7042, 0.2517, 0.7349], ["O", 0.8984, 0.5611, 0.8616], ["O", 0.1532, 0.7457, 0.3609], ["O", 0.2744, 0.0222, 0.999], ["P", 0.8127, 0.8231, 0.5173], ["O", 0.9148, 0.87, 0.4583], ["O", 0.7741, 0.0583, 0.7282], ["P", 0.4727, 0.4478, 0.6886], ["O", 0.3689, 0.0696, 0.1887], ["O", 0.8653, 0.3187, 0.4699], ["O", 0.8715, 0.9214, 0.1602], ["O", 0.5578, 0.4762, 0.3773], ["O", 0.0808, 0.0209, 0.34], ["O", 0.4279, 0.173, 0.0248], ["O", 0.3798, 0.5062, 0.6336], ["La", 0.2807, 0.6621, 0.718], ["O", 0.7073, 0.911, 0.496], ["O", 0.9926, 0.797, 0.9177], ["P", 0.7716, 0.0769, 0.8712], ["O", 0.1847, 0.21, 0.0713], ["O", 0.0789, 0.6254, 0.9649], ["O", 0.799, 0.1536, 0.5526], ["P", 0.6379, 0.5634, 0.8306], ["O", 0.9365, 0.281, 0.6673], ["O", 0.9911, 0.4472, 0.2046], ["P", 0.4793, 0.0571, 0.6649], ["O", 0.537, 0.8239, 0.3969]]}, "run_times": ["r²SCAN and HSE06 on the channel's crystal in our DFT code (8 atoms): 8 s on 16 vCPUs (Intel Xeon).", "melt, quench and vibrations of the glass with PET-MAD, 6 runs (109 atoms): 2,513 to 5,210 s each on 4 vCPUs (AMD EPYC).", "r²SCAN relaxation of the glass in our DFT code, 6 runs (109 atoms): 321 to 1,168 s each on 16 vCPUs (AMD EPYC, Intel Xeon).", "levels of the glass in our DFT code, once with HSE06 and twice with dielectric-dependent PBE0, 6 runs (109 atoms): 305 to 1,242 s each on 16 vCPUs (AMD EPYC, Intel Xeon).", "melt and quench of the insulator on the channel with PET-MAD, 10 runs (276 atoms): 651 to 3,178 s each on 16 vCPUs (AMD EPYC, Intel Xeon).", "r²SCAN relaxation of the stack in our DFT code, 10 runs (372 atoms): 273 to 530 s each on 16 vCPUs (AMD EPYC, Intel Xeon)."]}